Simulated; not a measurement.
{"formula": "CsTl2MnBr6", "space_group": "P2_1/c", "property": "magnetic ordering temperature, exchange couplings and magnons", "method": {"name": "r²SCAN+U+rVV10 (U = 1.7 eV on Mn) fit to collinear orders' energies, with a classical Monte Carlo", "program": "The DFT code and UppASD 6.0.2", "known_error": "On oxides and fluorides with a U it was mostly too low, and came within a quarter of the measured ordering temperature for 7 of 9 in our first test but only 1 of 11 in a second, where it gave 0.1 to 2 times the measured one, and it was far too high for a ferromagnetic iodide."}, "notes": ["The couplings are from the energies of collinear orders, with the relaxed crystal held. 13 runs were made, in cells of up to 40 atoms. The k-meshes have 16 to 36 points.", "The Curie–Weiss temperature is much rougher than an ordering temperature, and can have the wrong sign where couplings compete.", "A coupling's neighbours are the number of such pairs that an atom of its first site has, on average.", "With the same couplings, quantum spins S would have mean-field and Curie–Weiss temperatures (S + 1)/S times as large as these classical ones.", "With a U the couplings and magnons may still be too strong. Classical spins order too low, which can hide that in the temperature.", "The values leave out spin–orbit coupling.", "The remaining notes are on the crystal's structure and ground state.", "In our tests on five chlorides and bromides, the gap in r²SCAN with a U was up to 1.5 eV too narrow.", "r²SCAN+U+rVV10 can choose the wrong magnetic order, or give one to a crystal that really has none."], "caution": "Some of these results are doubtful; see the notes after them.", "values": {"curie_temperature_K": 29, "mean_field_temperature_K": 38, "curie_weiss_temperature_K": 38, "model_keeps_the_order": true, "magnon_bandwidth_meV": 9.5, "spin_wave_stiffness_meV_Å2": 48, "exchange_stiffness_pJ_per_m": 0.22, "mean_spins_with_what_they_induce_μB": {"Mn": 4.0}, "chief_couplings": [{"pair": "Mn–Mn", "distance_Å": 7.45, "neighbours": 4, "J_meV": 0.9}, {"pair": "Mn–Mn", "distance_Å": 8.08, "neighbours": 4, "J_meV": 1.47}, {"pair": "Mn–Mn", "distance_Å": 9.17, "neighbours": 2, "J_meV": 0.22}]}, "structure": {"cell": {"a": 7.558, "b": 9.168, "c": 11.744, "beta": 122.26}, "sites": [["Cs", "2a", 0, 0, 0], ["Tl", "4e", 0.2093, 0.0473, 0.739], ["Mn", "2d", 0.5, 0, 0.5], ["Br", "4e", 0.1684, 0.1543, 0.476], ["Br", "4e", 0.2462, 0.6927, 0.8492], ["Br", "4e", 0.4614, 0.1338, 0.3025]], "relaxed_in": "r²SCAN+U+rVV10 (U = 1.7 eV on Mn)", "starting_structure": "a calculated one from the Alexandria database"}, "ground_state": {"method": "r²SCAN+U+rVV10", "program": "dft", "energy_above_hull_meV_per_atom": 104, "magnetic_order": "ferromagnetic"}, "notes_on_the_results": {"notes": ["They are fitted to E = −Σ J e·e over pairs of unit vectors, so a positive J favours parallel spins. There are 4 couplings, out to 9.2 Å, which take in those of longer bonds. Of the couplings, 1 is too small to tell from none, and taken as none. The fit misses the energies by 0.11 meV per spin, where those energies span 9.5 meV per spin. So large a misfit could hide weak couplings that matter, so the results are rough.", "All of one atom's couplings add up to: Mn +9.92 meV.", "In the model this order is stable against every small turn, so no spiral, canting or other order lies lower.", "The magnons are from linear spin-wave theory without anisotropy. Their stiffness is the geometric mean of three principal values that run from 27 to 69 meV Å².", "The remaining notes are on the crystal's structure and ground state.", "The crystal's relaxation moved far from the starting structure."]}, "run_times": {"this_property": ["r²SCAN+U+rVV10 single point, 13 runs (spin-polarised): from 22 s to 74 s (both of those: 40 atoms, 18 k-points) on 16 vCPUs (Intel Xeon), summing to 9.4 min.", "UppASD, classical Heisenberg Monte Carlo temperature scan with the model's ground state and spin waves (2 spins and 10 couplings per cell, supercells of some thousands of spins): 21 s on 16 vCPUs (AMD EPYC).", "Together these used 2.6 vCPU-hours."]}}